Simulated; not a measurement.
{"formula": "Rb2CoO3", "space_group": "Cmce", "property": "dielectric response", "method": {"name": "r²SCAN+U (U = 2.3 eV on Co) finite displacements for the vibrations and the Born charges, by forces and Berry phases, and HSE06 perturbation theory for the electronic permittivity, at 0 K, in its magnetic order", "program": "dft", "known_error": "In our tests of this method on magnetic insulators in which HSE06 gave a value, most of them with a U, the electronic permittivity was typically 5% from the measured one (12 crystals, whose mean errors reached 10%), and the static one typically 7% (15, many measured at room temperature, whose mean errors reached 21%)."}, "notes": ["Perturbation theory here doesn't take r²SCAN with spin, so the electronic permittivity is HSE06's, on the same structure.", "The indices and the reflectance, at normal incidence, hold well below the gap and above the vibrations, and the polarisability is by Clausius and Mossotti's relation. A single permittivity is a mean over directions, and the single index and the reflectance follow from the mean electronic permittivity. The principal indices are listed lowest first, and the birefringence is their spread.", "Tensors have x along a and y in the plane of a and b, and a Born tensor is that of the atom at its site's listed position, with a row for each direction of the field. An element's sites are numbered in the structure's order.", "The listed frequencies are harmonic, at Γ and transverse, with each degenerate set given once. Stability away from Γ wasn't calculated.", "The remaining notes are on the crystal's structure and ground state.", "In our tests on oxides, the gap in r²SCAN with a U missed measured ones by 0.5 eV on average, and was about as often too wide as too narrow.", "r²SCAN+U can choose the wrong magnetic order, or give one to a crystal that really has none."], "values": {"static_permittivity": 7.96, "electronic_permittivity": 3.51, "ionic_permittivity": 4.45, "refractive_index": 1.87, "principal_refractive_indices": [1.781, 1.873, 1.963], "birefringence": 0.182, "reflectance_below_the_gap": 0.092, "electronic_polarisability_Å3_per_formula_unit": 12.4, "static_permittivity_tensor": [[8.85, 0, 0], [0, 7.29, 0], [0, 0, 7.74]], "electronic_permittivity_tensor": [[3.85, 0, 0], [0, 3.17, 0], [0, 0, 3.51]], "born_charges_e": [{"site": "Rb1", "mean": 1.26, "tensor": [[1.24, 0, 0], [0, 1.36, 0.17], [0, -0.1, 1.18]]}, {"site": "Rb2", "mean": 1.27, "tensor": [[1.18, 0, 0], [0, 1.16, -0.18], [0, -0.14, 1.47]]}, {"site": "Co", "mean": 2.39, "tensor": [[3.21, 0, 0], [0, 1.71, 0.11], [0, -0.19, 2.26]]}, {"site": "O1", "mean": -1.76, "tensor": [[-3.28, 0, 1.67], [0, -0.67, 0], [0.75, 0, -1.32]]}, {"site": "O2", "mean": -1.48, "tensor": [[-1.14, 0, 0], [0, -2.0, 0.33], [0, 0.77, -1.29]]}, {"site": "O3", "mean": -1.68, "tensor": [[-1.2, 0, 0], [0, -1.55, 0.55], [0, 0.83, -2.29]]}], "infrared_active_frequencies_cm-1": [43, 75, 81, 84, 87, 95, 102, 108, 120, 139, 143, 146, 172, 212, 239, 245, 289, 297, 310, 320, 361, 619, 667, 697, 701, 726, 738], "permittivity_that_each_adds": [0.22, 0.22, 0.19, 0.21, 0.13, 0.02, 0.55, 0.13, 0.54, 0.59, 0.06, 0.18, 0.18, 0.01, 0.0, 0.02, 0.38, 0.12, 0.0, 0.03, 0.04, 0.34, 0.13, 0.06, 0.11, 0.0, 0.0], "other_optical_frequencies_cm-1": [42, 47, 51, 55, 55, 63, 75, 82, 86, 91, 93, 96, 99, 101, 118, 120, 121, 121, 135, 149, 155, 173, 205, 208, 217, 232, 237, 286, 286, 291, 297, 311, 329, 358, 364, 366, 619, 685, 695, 718, 720, 743], "highest_polar_longitudinal_frequency_cm-1": 745}, "structure": {"cell": {"a": 5.846, "b": 11.825, "c": 13.163}, "sites": [["Rb", "8f", 0, 0.0587, 0.1405], ["Rb", "8f", 0, 0.1363, 0.5751], ["Co", "8f", 0, 0.2432, 0.3293], ["O", "8e", 0.25, 0.2733, 0.25], ["O", "8f", 0, 0.0988, 0.3606], ["O", "8f", 0, 0.1682, 0.9356]], "relaxed_in": "r²SCAN+U (U = 2.3 eV on Co)", "starting_structure": "a calculated one from the Materials Cloud three-dimensional crystals database, as copied in the data set Massive Atomic Diversity"}, "ground_state": {"method": "r²SCAN+U", "program": "dft", "energy_above_hull_meV_per_atom": 0, "magnetic_order": "antiferromagnetic"}, "notes_on_the_results": {"notes": ["Of the 4.45 that the ions add to the mean permittivity, 0.59 comes from the vibration at 139 cm⁻¹ (kinetic energy 47% Rb, 29% Co and 24% O), 0.55 from that at 102 cm⁻¹ (54% Rb, 24% O and 21% Co) and 0.54 from that at 120 cm⁻¹ (47% Rb, 32% Co and 21% O). The lowest vibration that adds 0.1 or more is at 43 cm⁻¹ (86% Rb), and adds 0.22. The polar vibrations' mean frequency, weighted by what each adds and taken over inverse squares, is 106 cm⁻¹.", "The lowest optical vibration's kinetic energy is 61% Rb, 24% Co and 16% O, and the highest one's 93% O.", "The structure's symmetry forbids piezoelectricity.", "For comparison, the crystal was relaxed again and calculated wholly in PBEsol, with a U of 3.32 eV on Co. Its volume there is 1.8% smaller. Its gap on the k-mesh is then 1.24 eV. That gives a mean electronic permittivity of 4.54 and a static one of 9.36, with the lowest vibration at 43 cm⁻¹. That relaxation, and any run in PBEsol with phonons or Berry phases, count in this record's times, but not in its values."]}, "run_times": {"this_property": ["r²SCAN+U finite-difference Γ-point phonons with their ground state (48 atoms, 16 k-points, spin-polarised): 9.9 min on 16 vCPUs (AMD EPYC).", "r²SCAN+U single point with Berry-phase polarisation, 24 runs (48 atoms, 45 k-points, spin-polarised): 32 s to 3.0 min each on 16 vCPUs (AMD EPYC), summing to 44 min.", "HSE06 single point (48 atoms, 6 k-points, spin-polarised): 67 s on 16 vCPUs (AMD EPYC).", "HSE06 DFPT permittivity and Born charges with their ground state (48 atoms, 6 k-points, further k-points of its own for the field's response, spin-polarised): 10 min on 32 vCPUs (AMD EPYC).", "PBEsol+U single point (48 atoms, 12 k-points, spin-polarised): 53 s on 4 vCPUs (AMD EPYC).", "PBEsol+U single point (48 atoms, 60 k-points, spin-polarised): 31 s on 16 vCPUs (AMD EPYC).", "PBEsol+U relaxation (48 atoms, 12 k-points, spin-polarised, 5 steps): 27 s on 16 vCPUs (AMD EPYC).", "PBEsol+U single point with band energies, 4 runs (48 atoms, 60 k-points, spin-polarised): from 40 s (bands at 10 k-points) to 86 s (bands at 52 k-points) on 16 vCPUs (AMD EPYC), summing to 4.1 min.", "PBEsol+U DFPT Γ-point phonons, permittivity and Born charges with their ground state (48 atoms, 36 k-points, further k-points of its own for the field's response, spin-polarised): 13 min on 16 vCPUs (AMD EPYC).", "Together these used 25 vCPU-hours."]}}